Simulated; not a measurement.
{"formula": "Rh2MnSi", "space_group": "P4/mmm", "property": "altermagnetism and spin splitting", "method": {"name": "r²SCAN", "program": "dft", "known_error": "Its classing of a given order agreed with a second analysis for all 137 antiferromagnets in our tests, so it is as sure as the calculated order and structure."}, "notes": ["In the calculated order, spins are opposed in all of the Mn–Mn pairs at 2.85 Å and in none at 4.03 Å. The real crystal's pattern can be another.", "The remaining notes are on the crystal's structure and ground state.", "r²SCAN can give a metal moments that are too large, or that the real one lacks, and can choose the wrong order."], "values": {"is_altermagnet": false, "largest_spin_moment_within_a_sphere_μB": 4.06}, "structure": {"cell": {"a": 2.849, "c": 6.569}, "sites": [["Rh", "2g", 0, 0, 0.2831], ["Mn", "1c", 0.5, 0.5, 0], ["Si", "1d", 0.5, 0.5, 0.5]], "relaxed_in": "r²SCAN", "starting_structure": "a calculated one from the Open Quantum Materials Database"}, "ground_state": {"method": "r²SCAN", "program": "dft", "energy_above_hull_meV_per_atom": 0, "magnetic_order": "antiferromagnetic"}, "notes_on_the_results": {"notes": ["It isn't an altermagnet, since a translation takes one spin's atoms to the other's, which makes the two spins' bands the same at every k-point. None of the orders that were searched is one."]}}